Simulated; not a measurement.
{"property": "core-level binding energies and their shifts (XPS)", "surface": "amorphous Ta₂O₅ with 4.7 OH per nm²", "species": "HBr (hydrogen bromide), after a reaction on the surface. It is split into Br (bonded to the surface's Ta) and H (bonded to the surface's O). Within the adsorbate 1 Br–H bond opened.", "structure_from": "r²SCAN+rVV10 in our DFT code relaxed it, after a search with a learned potential. That search was for the whole adsorbate and met this product on the way, so other products may lie lower, and the barrier to it wasn't calculated. In that functional it lies at -1.45 eV from the clean slab and the free adsorbate.", "series": ["Core levels of the products of the adsorption of the hydrogen halides on amorphous Ta₂O₅ with 4.7 OH per nm², changing the halogen", "Core levels of the products of the adsorption of HBr on hydroxylated amorphous oxides, changing the oxide"], "slab": "The slab was cut from a glass that the learned potential PET-MAD-S 1.6 quenched from the melt, and that r²SCAN+rVV10 relaxed to zero stress. Its lower part is held, and carries three split water molecules. That potential placed the water, and annealed the slab, and r²SCAN+rVV10 then chose among several forms. Here its cell has 66 O, 24 Ta, 13 H and Br in all, on 1.27 nm², which makes 0.79 of the added species per nm². This is one patch of 1.3 nm² of one glass, whose sites differ from each other and from other patches'. The clean face is metastable, as a rearranged form of a slab of 102 atoms lies about 1.0 eV lower in r²SCAN+rVV10.", "definition": "A binding energy is the energy that takes one electron out of that atom's core shell, with the other electrons relaxed and the nuclei held, as in the main line of an X-ray photoelectron spectrum (XPS). It counts from the clean face's vacuum level, with the substrate's own lines held where they are on the clean face, as spectra are aligned in practice. A measured spectrum counts from the sample's Fermi level, and so lies several eV lower, so it's the distances between the lines here, the substrate's included, that compare with one. A shift is this line less the other, so that a positive one is a higher binding energy. Its initial-state part is the change in the depth of the shell's Kohn–Sham level without a hole, and its final-state part is the rest, which is negative where the hole is better screened. Satellites, multiplets and vibrations are left out.", "method": "Plane-wave PAW DFT in VASP 6.6.1, in r²SCAN, HSE06 and PBEsol, all on that one structure, with a cutoff of 450 eV, real-space projectors, Gaussian smearing of 0.05 eV, the Γ point, and the Coulomb kernel cut off across the vacuum. The PAW files are O, Ta_pv, H and Br_GW. Each energy is the difference of two self-consistent total energies, with and without the hole (ΔSCF). The hole is spherical and has no spin, and the rest of the core is frozen. The runs have no spin. The electron leaves the slab. Our own classical correction turns the thin slab, with a hole in every cell, into a thick solid with one hole. It treats the hole as a charge in a layered dielectric (after Komsa and Pasquarello, Phys. Rev. Lett. 110, 095505, 2013), whose permittivity is the slab's own answer to a field in r²SCAN. With a hole the bands' fillings are held, with few or no empty bands, so VASP's warnings of too few bands and of their order are expected. The energy is minimised until a step gains under 3 meV, or for at most 16 steps (twice, if those still gain over 30), in PBEsol from the ground state's orbitals, and then in each other functional from the last one's. That aims at the state which grows out of the ground state, though where the hole pulls an empty level down, electrons can drift into it. Charges are Bader's, from critic2, and count the hole's own. They're only a rough guide to a shift, since a hole makes its atom's basin swell, and the border between two atoms of one element moves easily. So a species' gain of Bader electrons overstates what the hole draws from the slab, most of all where its atom is bonded to the surface. A bond here is a distance within about 0.4 Å of the sum of two covalent radii.", "scale": "The calculation gives only differences, so each functional is made to match one measured line of each element, which no shift depends on: Br 3d5/2 at 77.36 eV in HBr gas (as given by Beach, 1985); Ta 4f7/2 at 21.6 eV from the Fermi level in tantalum (as given by the X-Ray Data Booklet), with HSE06 made to match r²SCAN on TaCl5 gas instead; O 1s at 539.9 eV in H2O gas (as given by Ozaki et al., 2016). ", "known_errors": "Our lab check was on OH, water and small molecules on oxides, half of them on TiO₂. r²SCAN missed 14 measured shifts between two lines of one element in one sample by 0.30 eV on average, or 11% of their mean size (HSE06 by 0.31 eV and PBEsol by 0.29 eV), and by 1.1 at most, and had the right sign in 14 of the 14 of 0.2 eV or more. It missed 4 distances between lines of unlike elements by 0.34 eV on average, or 0.16% (HSE06 by 0.26 eV and PBEsol by 0.53 eV), and by 0.5 at most. That met our own marks. It had no case like this one, with such a species on this sort of substrate, so these values' errors may be larger. A transition metal's own line in a compound is less sure: r²SCAN missed 6 measured shifts of Ti, Cr, Fe and Co between gases by 0.45 eV on average, or 18% (HSE06 by 0.30 eV). The scale of Ta is set in a metallic crystal, and carries over to other materials less well. On such scales r²SCAN's binding energies of gases were off from measurements by -0.1 to +0.1 eV for Sn, -1.2 to -0.3 eV for Ti, -1.1 to -0.3 eV for Cr, +0.3 to +0.4 eV for Fe and +0.2 to +0.9 eV for Co (at most 0.3%), and no other element was tested. A distance between such a line and another element's has that error too, and shifts between like compounds should be surer. On the molecules by which we chose the PAW files, r²SCAN's shifts differed on average from those of all-electron PySCF, whose whole core relaxes, by 0.08 eV for Br (3%; 4 molecules; 0.01 eV in the final-state part alone), 0.19 eV for Ta (6%; 3 molecules; 0.07 eV in the final-state part alone) and 0.03 eV for O (2%; 8 molecules; 0.05 eV in the final-state part alone). In tests on a few insulators and semiconductors, a line moved by 0.03 eV on average and 0.16 at most with the holes twice as far apart, at the same coverage (21 holes, in PBEsol); by 0.03 eV on average and 0.10 at most with a thicker slab (9 holes, in PBEsol); by 0.01 eV on average and 0.08 at most with a finer k-mesh (15 holes, in PBEsol); by 0.03 eV on average and 0.13 at most with a cutoff of 600 eV and exact projectors (9 holes, in r²SCAN). Between our thin slabs of one compound, the distance of the substrate's own lines from each other varies by up to about 0.4 eV (0.7 in SrTiO₃). No shift of a surface species from a free molecule was checked against measurements, and such a one also has the error of the face's vacuum level. The lines are for this coverage, and include the field of the species in the other cells. In three PBEsol tests outside metals, a quarter of the coverage moved a line by 0.14 to 0.37 eV, or 14 to 27% of the species' change to the vacuum level. A line also depends on its structure: bonds 0.02 Å shorter moved one molecule's Hf 4f by 0.22 eV.", "substrate": {"about": "Its own lines are of a hole on one atom near the clean slab's middle, which is only 6 Å under its outermost atoms, moved by their initial-state shifts to the mean of that element's atoms there.", "binding_energy_eV": {"Ta 4f7/2": {"r²SCAN": 31.09, "HSE06": 31.19, "PBEsol": 30.48}, "O 1s": {"r²SCAN": 535.23, "HSE06": 535.32, "PBEsol": 535.34}}, "standard_deviation_of_those_atoms'_levels_in_r²SCAN_eV": {"Ta": 0.24, "O": 0.39}, "electronic_permittivity_in_the_slab's_middle_in_r²SCAN": 4.7, "change_of_the_vacuum_level_from_the_clean_face's_in_r²SCAN_eV": 0.51}, "lines": [{"line": "Br 3d5/2", "atom": "Br1", "which_is": "Br, bonded to Ta of the surface", "atoms_like_it_with_itself": 1, "bond_lengths_ang": {"surface Ta": [2.7]}, "hydrogen_bonds": ["accepted from O, 2.31 Å from the H"], "height_over_the_clean_face's_outermost_heavy_atom_ang": -0.6, "binding_energy_eV": {"r²SCAN": 73.14, "HSE06": 73.18, "PBEsol": 73.2}, "shifts": [{"from": "free HBr's Br bonded to H", "eV": {"r²SCAN": -4.22, "HSE06": -4.18, "PBEsol": -4.16}, "initial-state_part_in_r²SCAN_eV": -1.87, "final-state_part_in_r²SCAN_eV": -2.35}], "in_r²SCAN": {"bader_charge_without_and_with_the_hole_e": [-0.66, 0.07], "species'_gain_of_bader_electrons_with_the_hole": 0.27, "correction_for_the_hole's_images_already_included_eV": 2.55}}, {"line": "Ta 4f7/2", "atom": "Ta2", "which_is": "surface Ta bonded to 5 O, and to Br of the species", "atoms_like_it_with_itself": 1, "bond_lengths_ang": {"O": [1.9, 1.93, 1.94, 1.97, 2.09], "species Br": [2.7]}, "height_over_the_clean_face's_outermost_heavy_atom_ang": -1.9, "binding_energy_eV": {"r²SCAN": 31.07, "HSE06": 31.15, "PBEsol": 30.47}, "shifts": [{"from": "the substrate's own line", "eV": {"r²SCAN": -0.01, "HSE06": -0.05, "PBEsol": -0.01}, "initial-state_part_in_r²SCAN_eV": -0.08, "final-state_part_in_r²SCAN_eV": 0.07}], "in_r²SCAN": {"bader_charge_without_and_with_the_hole_e": [2.88, 2.73], "correction_for_the_hole's_images_already_included_eV": 2.39}}, {"line": "O 1s", "atom": "O3", "which_is": "surface O bonded to 2 H and Ta", "atoms_like_it_with_itself": 1, "bond_lengths_ang": {"H": [0.97, 0.99], "Ta": [2.32]}, "hydrogen_bonds": ["donated to Br, 2.31 Å from the H"], "height_over_the_clean_face's_outermost_heavy_atom_ang": -2.0, "binding_energy_eV": {"r²SCAN": 538.63, "HSE06": 538.69, "PBEsol": 538.5}, "shifts": [{"from": "the substrate's own line", "eV": {"r²SCAN": 3.4, "HSE06": 3.38, "PBEsol": 3.16}, "initial-state_part_in_r²SCAN_eV": 1.47, "final-state_part_in_r²SCAN_eV": 1.93}], "in_r²SCAN": {"bader_charge_without_and_with_the_hole_e": [-1.29, null], "correction_for_the_hole's_images_already_included_eV": 2.38}}], "agreement_of_the_functionals": {"shifts_whose_sign_they_agree_on": 2, "shifts_whose_sign_they_disagree_on": 0, "other_shifts_within_0.1_eV_of_zero_in_one_or_more": 1, "their_mean_span": "0.11 eV, or 4% of the shifts' mean size"}, "clean_face's_top_atoms'_binding_energies_in_r²SCAN_eV": ["O bonded to H and Ta, 1.2 Å deep: 535.55", "O bonded to H and Ta, 0.3 Å deep: 537.35", "Ta bonded to 5 O, 3.6 Å deep: 30.95", "O bonded to H and 2 Ta, 1.8 Å deep: 536.95", "O bonded to 2 Ta, 3.0 Å deep: 535.31", "Ta bonded to 6 O, 2.8 Å deep: 30.89", "O bonded to 3 Ta, 2.8 Å deep: 535.59"], "structure": {"about": "In Å, with z along the outward normal. The atoms with lines are numbered, and the rest of the species and the slab's nearest atoms follow.", "cell_ang": [[11.128, 0.0, 0.0], [-0.443, 11.412, 0.0], [0.0, 0.0, 23.0]], "atoms": ["Br1 0.00 0.00 0.00", "Ta2 -2.37 -0.14 -1.28", "O3 2.83 0.95 -1.40", "H 3.46 0.22 -1.41", "H 1.99 0.59 -1.01", "O -2.92 0.49 0.42", "O -3.02 -1.94 -1.08", "O -4.06 0.25 -2.14", "O -1.13 -0.83 -2.65", "O -2.08 1.73 -2.17", "Ta 2.36 1.85 -3.48", "H -2.35 0.64 1.18", "H 3.68 3.16 -0.21", "O 1.49 -0.08 -3.53", "O 3.69 3.04 -2.95", "O 0.88 2.63 -2.43", "O 3.63 0.60 -4.39", "Ta -3.91 1.92 -3.04", "O 4.11 3.98 -0.47", "O -2.47 -0.48 -4.80"]}, "run_times": ["the ground state of a slab in VASP, in PBEsol and then r²SCAN and then HSE06, with its answer to a field (104 atoms): 1,306 s on 16 vCPUs (Intel Xeon).", "a core hole of a slab in VASP, in PBEsol and then r²SCAN and then HSE06, 3 runs (104 atoms): 978 to 1,582 s each on 16 vCPUs (AMD EPYC, Intel Xeon)."]}